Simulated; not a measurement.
{"formula": "Ti2Rh", "space_group": "I4/mmm", "property": "shifts of the vibrations at Γ with pressure", "method": {"name": "harmonic modes at Γ, from force constants by perturbation theory in r²SCAN, in cells with 2% less and more volume, with the shape and atoms relaxed", "program": "The DFT code, with our own scripts for the modes and their slopes", "known_error": "In our only test on a metal, Sb, the slope was nearly twice the measured one, while in 14 insulators without moments, half of 62 measured slopes, all under 10 cm⁻¹ per GPa, were met within 0.4."}, "notes": ["A Grüneisen parameter is −d ln ν/d ln V, and a slope is that times the frequency over the bulk modulus, both at zero pressure and 0 K.", "In our tests, two codes' Grüneisen parameters differed by up to 0.15 for lines above 170 cm⁻¹, and mostly by up to 0.4 for those from 90 to 150, and none under 90 was compared.", "The k-points can move a metal's low modes far: in our tests a denser mesh raised one by half in one metal, and made a large imaginary one real in another."], "caution": "Some of these results are doubtful; see the notes after them.", "structure": {"cell": {"a": 3.049, "c": 9.808}, "sites": [["Ti", "4e", 0, 0, 0.3384], ["Rh", "2a", 0, 0, 0]], "relaxed_in": "r²SCAN", "starting_structure": "a calculated one from the Materials Project"}, "values": {"highest_mode_slope_cm-1_per_GPa": 2.9, "highest_mode_gruneisen_parameter": 1.44, "least_gruneisen_parameter_of_modes_from_50_cm-1": 1.44, "modes": [{"frequency_cm-1": 174, "symmetry": "Eu", "allowed_in": "infrared", "gruneisen_parameter": 2.21, "slope_cm-1_per_GPa": 2.2, "kinetic_energy_and_motion": "Ti 52%, Rh 48%"}, {"frequency_cm-1": 215, "symmetry": "A2u", "allowed_in": "infrared", "gruneisen_parameter": 2.04, "slope_cm-1_per_GPa": 2.5, "kinetic_energy_and_motion": "Ti 52%, Rh 48%"}, {"frequency_cm-1": 263, "symmetry": "Eg", "allowed_in": "Raman", "gruneisen_parameter": 1.46, "slope_cm-1_per_GPa": 2.2, "kinetic_energy_and_motion": "Ti 100%"}, {"frequency_cm-1": 353, "symmetry": "A1g", "allowed_in": "Raman", "gruneisen_parameter": 1.44, "slope_cm-1_per_GPa": 2.9, "kinetic_energy_and_motion": "Ti 100%"}], "bulk_modulus_GPa": 173, "percent_change_of_axes_for_1_percent_of_volume": {"a": 0.29, "c": 0.41}}, "ground_state": {"method": "r²SCAN", "program": "dft", "energy_above_hull_meV_per_atom": 0, "magnetic_order": "none"}, "notes_on_the_results": {"notes": ["If it's really a metal, free electrons largely hide the infrared lines.", "A separate calculation of its harmonic spectrum, by frozen waves, found no imaginary mode at its own wavevectors."]}, "run_times": {"this_property": ["r²SCAN relaxation in a fixed cell, 5 runs (3 atoms, 4,608 k-points): from 4 s (1 step) to 19 s (3 steps) on 16 vCPUs, summing to 59 s.", "r²SCAN DFPT Γ-point phonons with their ground state, 3 runs (3 atoms, 4,608 k-points): 71 s to 3.5 min each on 16 vCPUs (AMD EPYC), summing to 5.9 min.", "Together these used 1.8 vCPU-hours."]}}